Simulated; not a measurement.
{"formula": "Sr2Bi2O5", "space_group": "Ima2", "property": "refractive index and optical absorption", "method": {"name": "r²SCAN by independent particles, moved to HSE06's gap, without excitons, local fields, phonons or spin–orbit coupling", "program": "dft", "known_error": "In our tests on 54 crystals with direct gaps over 1.2 eV, it missed the refractive index measured below the gap by 3% on average, while Abbe numbers were about a quarter too high, and absorption near the edge was often only half the measured."}, "notes": ["If p, d or f levels of Bi form a band edge, spin–orbit coupling mixes them, which can brighten a weak or forbidden transition, though not one that parity forbids, and can shrink the spread between polarisations.", "The onsets share the error of HSE06's gap. In our tests on 56 compounds of Tl, Pb or Bi, HSE06 without spin–orbit coupling missed the measured gap by 0.5 eV on average, and was usually too wide.", "The remaining notes are on the crystal's structure and ground state.", "With spin–orbit coupling a gap in r²SCAN is usually too narrow, so it needn't be nearer the real one than the gap without."], "caution": "Some of these results are doubtful; see the notes after them.", "values": {"refractive_index_at_long_wavelengths": 2.2, "electronic_permittivity": 4.82, "refractive_index_at_589_nm": 2.31, "refractive_index_at_589_nm_by_polarisation": {"along a": 2.33, "along b": 2.33, "along c": 2.28}, "birefringence_at_long_wavelengths": 0.043, "birefringence_at_589_nm": 0.059, "abbe_number": 12, "onset_of_direct_absorption_at_1_per_μm_eV": 3.03, "onset_above_band_gap_eV": 0.35, "onset_of_direct_absorption_at_10_per_μm_eV": 3.6, "direct_absorption_at_589_nm_per_μm": 0, "efficiency_of_an_ideal_solar_cell_0.5_μm_thick_by_direct_absorption_percent": 4.5}, "structure": {"cell": {"a": 15.73, "b": 6.331, "c": 6.457}, "sites": [["Sr", "8c", 0.1205, 0.0137, 0], ["Bi", "4a", 0, 0, 0.4674], ["Bi", "4b", 0.25, 0.5129, 0.0379], ["O", "4b", 0.25, 0.2064, 0.9247], ["O", "8c", 0.0456, 0.2093, 0.7039], ["O", "8c", 0.146, 0.6363, 0.8644]], "relaxed_in": "r²SCAN", "starting_structure": "a calculated one from the Alexandria database"}, "ground_state": {"method": "r²SCAN", "program": "dft", "energy_above_hull_meV_per_atom": 121, "magnetic_order": "none"}, "notes_on_the_results": {"notes": ["Every transition is moved up by 0.51 eV, which makes the least direct gap 2.82 eV, as in HSE06. The band gap in HSE06 is 2.68 eV, and without phonons nothing is absorbed between the two.", "The transition across r²SCAN's least direct gap, at Γ, is weak: its Kane energy 2|p|²/m is 0.79 eV, as a mean over polarisations (2.4 along a, 0.00 along b and 0.00 along c). The first transition at that point whose mean Kane energy is 1 eV or more lies 0.23 eV higher.", "Some polarisation reaches 1 per μm at 2.85 eV, and at 3.44 eV all of them do, a spread of 0.58 eV. By axis, it is first reached at 2.85 eV along a, 3.05 eV along b and 3.44 eV along c.", "Up to 10 eV, the mean ε₂, smoothed by 0.1 eV, has peaks of 4.3 at 4.6 eV and 6.5 at 5.5 eV.", "Sunlight (AM1.5G) offers 4.2 mA/cm² above the band gap of 2.68 eV, of which a film 500 nm thick on a mirror, with no reflection at its front, absorbs 2.1 by direct transitions. With only the radiative loss of a perfect absorber with that gap, a film's efficiency would be 4.5%.", "Spin–orbit coupling, which is left out, narrows the least direct gap by 0.67 eV, and may move the onsets by as much. The Abbe number would be lower, with the edge so near to blue light. A solar cell's efficiency could be far from this one.", "The remaining notes are on the crystal's structure and ground state.", "The crystal lies 121 meV per atom above another structure of this formula, one from the Materials Project in space group Pnma.", "Without spin–orbit coupling, a wide gap in r²SCAN of an oxide of Bi is typically within about 10% of the measured edge of absorption."]}, "run_times": {"this_property": ["HSE06 single point with band energies (18 atoms, 32 k-points, bands at 3 k-points): 36 s on 16 vCPUs (AMD EPYC).", "r²SCAN single point with independent-particle optics (18 atoms, 72 k-points, 36-point k-mesh for the optics, 164 bands, k·p interpolation between the k-points): 83 s on 4 vCPUs (AMD EPYC).", "r²SCAN single point with independent-particle optics (18 atoms, 72 k-points, 1 k-point for the optics, 48 empty bands): 36 s on 4 vCPUs (AMD EPYC).", "Together these used 18 vCPU-minutes."]}}